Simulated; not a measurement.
{"material": "amorphous Ga₀.₈Si₀.₂O₁.₁₆N₀.₂₉ on GaN", "family": "amorphous insulators on GaN and silicon carbide", "design": {"channel": "GaN", "host": "Ga", "guest": "Si", "share": 0.2, "nitrogen": 0.2}, "what": "one cell of amorphous Ga₀.₈Si₀.₂O₁.₁₆N₀.₂₉", "formula": "Ga41N15O59Si10", "method": "Quenched from the melt with the learned potential PET-MAD, which also gave the vibrations, and relaxed with its cell in r²SCAN (our DFT code). The gap with vibrations is from one snapshot, so its difference from the gap at rest is noisy. A gap is at Γ. It passes over one filled level for every 20 anions, and up to as many empty ones that are spread over fewer than ten atoms. The optical permittivity is from r²SCAN in VASP.", "check_against_measurements": {"summary": "Barriers for holes were compared with 18 photoemission values from three groups, mostly of simple oxides on GaN. A change of insulator within one group's values was 0.63 eV off, against 1.03 eV for predicting no change, but among the metal oxides alone it was hardly better than predicting no change. Barriers for electrons failed the same check (1.6 eV off, no better than no change), and oxynitrides, the interface's own dipole and the other properties are unchecked.", "properties": {"barrier for holes": {"bar": "missed, with an error in a change of 0.63 eV, where 0.5 was allowed and predicting no change gives 1.03", "least_change_taken_as_resolved": "0.65 eV"}}, "failed": {"barrier for electrons": "an error in a change of 1.63 eV, against a bar of 0.50 and 1.60 for predicting no change"}}, "known_limit": "Against 12 measured cases on GaN and SiC, ten of this method's conduction edges were within about 0.8 eV, as often high as low. MgO's was about 3 eV too low, and that of an oxide of Al and Ti 1.5 eV too high. So a change in the barrier for electrons between insulators was no better than predicting none.", "caveats": ["By our own rule, a cell is partly crystallised if its cations' strongest Bragg peak is over half a perfect crystal's. Glassy ones have 0.15 to 0.4 of it, and some lie between.", "The hybrid's gaps of these glasses can miss those of real films by about 2 eV either way. Silica's is 9.9 eV against a measured 8.9 (Afanas'ev and Stesmans, 2000), and MgO's barriers on GaN are 2.3 eV for holes and 0.1 for electrons, against a measured 1.2 and 2.8 (Supardan and colleagues, 2019)."], "quench_ps": 14.1, "partly_crystallised": false, "density_g_cm3": 4.403, "optical_permittivity_zz": 3.427, "gap_ev": {"r2scan": 2.452, "hse06": 3.439, "dielectric_dependent_pbe0": 4.548, "dielectric_dependent_pbe0_with_vibrations": 4.277}, "cations": {"Ga": {"anions_around": 4.268, "median_bond_angstrom": 1.912}, "Si": {"anions_around": 4.0, "median_bond_angstrom": 1.641}}, "largest_force_left_ev_angstrom": 0.035, "structure_from_learned_potential": {"lattice_angstrom": [[11.805, 0.0, 0.0], [0.0, 11.805, 0.0], [0.0, 0.0, 11.805]], "sites_fractional": [["Ga", 0.4992, 0.3158, 0.4558], ["O", 0.6275, 0.5942, 0.5693], ["O", 0.7099, 0.1672, 0.8642], ["O", 0.2237, 0.9167, 0.2736], ["Ga", 0.1262, 0.5832, 0.6318], ["N", 0.3866, 0.6705, 0.4915], ["O", 0.7101, 0.6276, 0.9189], ["Ga", 0.3254, 0.3306, 0.6857], ["Si", 0.7497, 0.7545, 0.8755], ["Si", 0.603, 0.9611, 0.2525], ["Ga", 0.8375, 0.3952, 0.1152], ["O", 0.8044, 0.2861, 0.0049], ["O", 0.6012, 0.7068, 0.1194], ["Ga", 0.6867, 0.507, 0.3365], ["N", 0.8327, 0.4192, 0.7896], ["Ga", 0.2087, 0.3902, 0.97], ["O", 0.524, 0.8081, 0.6611], ["N", 0.0168, 0.7881, 0.12], ["O", 0.3919, 0.0658, 0.9836], ["O", 0.2871, 0.6391, 0.8698], ["N", 0.9922, 0.9137, 0.6909], ["Ga", 0.8841, 0.3663, 0.3792], ["O", 0.0036, 0.5592, 0.2223], ["Si", 0.095, 0.7071, 0.4212], ["O", 0.08, 0.3728, 0.872], ["Ga", 0.2106, 0.0572, 0.2205], ["O", 0.9987, 0.5261, 0.697], ["O", 0.8727, 0.0775, 0.4833], ["Ga", 0.9087, 0.8191, 0.2351], ["O", 0.1409, 0.7346, 0.6951], ["Ga", 0.2972, 0.9343, 0.9609], ["Ga", 0.8458, 0.8717, 0.6692], ["O", 0.4741, 0.1725, 0.4954], ["Ga", 0.101, 0.1065, 0.9811], ["Ga", 0.8482, 0.1888, 0.5952], ["O", 0.4346, 0.4016, 0.5721], ["Ga", 0.1727, 0.8062, 0.1847], ["Ga", 0.6609, 0.7358, 0.6107], ["O", 0.5883, 0.9607, 0.1174], ["O", 0.8169, 0.6915, 0.228], ["Ga", 0.252, 0.0593, 0.7245], ["Ga", 0.9709, 0.4909, 0.8645], ["Ga", 0.4099, 0.1874, 0.0774], ["O", 0.9189, 0.9169, 0.3507], ["O", 0.8613, 0.8025, 0.9318], ["Ga", 0.0192, 0.6176, 0.0624], ["O", 0.1065, 0.5868, 0.4824], ["Ga", 0.6123, 0.5492, 0.0597], ["O", 0.2861, 0.4986, 0.2853], ["Ga", 0.9957, 0.8692, 0.9801], ["O", 0.7707, 0.8301, 0.5373], ["O", 0.4959, 0.2406, 0.9154], ["N", 0.8926, 0.324, 0.5275], ["O", 0.5787, 0.8323, 0.3045], ["Si", 0.3385, 0.5454, 0.7813], ["O", 0.2078, 0.9525, 0.6259], ["Ga", 0.0892, 0.2591, 0.7552], ["O", 0.3529, 0.9629, 0.8036], ["Ga", 0.3627, 0.6804, 0.0186], ["O", 0.7319, 0.9881, 0.2865], ["O", 0.1797, 0.3046, 0.6419], ["O", 0.1434, 0.8638, 0.9036], ["Ga", 0.9731, 0.0575, 0.3644], ["O", 0.3206, 0.1668, 0.211], ["Ga", 0.559, 0.8394, 0.0334], ["N", 0.9351, 0.1941, 0.7403], ["Ga", 0.1554, 0.7201, 0.8543], ["Ga", 0.4229, 0.8151, 0.5316], ["O", 0.5735, 0.6078, 0.3282], ["O", 0.1835, 0.7014, 0.3151], ["O", 0.4091, 0.9586, 0.4958], ["O", 0.1479, 0.3394, 0.2502], ["N", 0.1378, 0.1173, 0.8226], ["O", 0.642, 0.3564, 0.3864], ["O", 0.7667, 0.7442, 0.7364], ["N", 0.9188, 0.3163, 0.2334], ["O", 0.6378, 0.8349, 0.895], ["N", 0.4199, 0.8215, 0.9572], ["O", 0.0356, 0.634, 0.9022], ["O", 0.1008, 0.8162, 0.5007], ["O", 0.454, 0.5563, 0.0263], ["Si", 0.0458, 0.2511, 0.2041], ["Ga", 0.4435, 0.1162, 0.8402], ["N", 0.3355, 0.3372, 0.0628], ["Si", 0.1099, 0.8595, 0.6312], ["Ga", 0.8392, 0.2618, 0.8509], ["Ga", 0.3121, 0.3338, 0.2265], ["O", 0.5612, 0.0279, 0.7788], ["O", 0.4073, 0.7086, 0.2259], ["O", 0.4638, 0.5783, 0.74], ["Si", 0.508, 0.0471, 0.4555], ["Si", 0.5428, 0.7128, 0.2487], ["O", 0.2622, 0.5324, 0.6687], ["O", 0.9682, 0.7118, 0.3689], ["O", 0.3608, 0.1758, 0.7195], ["O", 0.1904, 0.0077, 0.0634], ["O", 0.2244, 0.7176, 0.0712], ["O", 0.6277, 0.0019, 0.5036], ["O", 0.9076, 0.5047, 0.0188], ["O", 0.5677, 0.2242, 0.1212], ["O", 0.7821, 0.988, 0.7503], ["Ga", 0.7051, 0.4878, 0.8484], ["Ga", 0.9876, 0.0428, 0.7848], ["O", 0.7026, 0.1712, 0.6477], ["N", 0.6081, 0.4217, 0.9476], ["Ga", 0.4923, 0.8718, 0.8042], ["N", 0.6874, 0.4536, 0.1748], ["Ga", 0.6421, 0.2617, 0.9814], ["O", 0.5154, 0.0456, 0.3154], ["Ga", 0.8931, 0.4296, 0.6378], ["Ga", 0.1477, 0.496, 0.2205], ["Ga", 0.7625, 0.9612, 0.4381], ["Ga", 0.4447, 0.4012, 0.9513], ["N", 0.3289, 0.4122, 0.8384], ["N", 0.8357, 0.5173, 0.3846], ["O", 0.9682, 0.0204, 0.947], ["O", 0.1443, 0.5036, 0.0638], ["O", 0.4479, 0.3419, 0.3048], ["Ga", 0.3334, 0.636, 0.3451], ["N", 0.0711, 0.1263, 0.2723], ["Si", 0.9001, 0.6107, 0.3027], ["O", 0.0734, 0.233, 0.0682], ["Ga", 0.4722, 0.5637, 0.5818], ["Ga", 0.5884, 0.332, 0.2314], ["Si", 0.6863, 0.0849, 0.7524]]}, "structure_after_r2scan": {"lattice_angstrom": [[11.897, -0.002, 0.569], [-0.002, 11.672, -0.105], [0.569, -0.105, 11.689]], "sites_fractional": [["Ga", 0.5044, 0.3072, 0.4553], ["O", 0.6502, 0.566, 0.6516], ["O", 0.7027, 0.1762, 0.8474], ["O", 0.1533, 0.9446, 0.2869], ["Ga", 0.1409, 0.5826, 0.6203], ["N", 0.4212, 0.6521, 0.515], ["O", 0.7039, 0.6264, 0.9145], ["Ga", 0.33, 0.3233, 0.6958], ["Si", 0.7552, 0.7535, 0.8802], ["Si", 0.624, 0.9451, 0.245], ["Ga", 0.8243, 0.3933, 0.1046], ["O", 0.7909, 0.2905, 0.9904], ["O", 0.5797, 0.7049, 0.1187], ["Ga", 0.6823, 0.5124, 0.3115], ["N", 0.8283, 0.4299, 0.7771], ["Ga", 0.1881, 0.3848, 0.9853], ["O", 0.5518, 0.7965, 0.6602], ["N", 0.0, 0.7889, 0.1128], ["O", 0.3977, 0.056, 0.9949], ["O", 0.2667, 0.6451, 0.8812], ["N", 0.0015, 0.9153, 0.6977], ["Ga", 0.8477, 0.3573, 0.3741], ["O", 0.9864, 0.5646, 0.2309], ["Si", 0.0956, 0.7099, 0.4184], ["O", 0.0691, 0.3815, 0.8681], ["Ga", 0.1953, 0.0799, 0.2105], ["O", 0.0068, 0.5236, 0.6704], ["O", 0.9039, 0.052, 0.4854], ["Ga", 0.8729, 0.8287, 0.2187], ["O", 0.1486, 0.7374, 0.6813], ["Ga", 0.2997, 0.9261, 0.9733], ["Ga", 0.8617, 0.8722, 0.666], ["O", 0.4989, 0.1638, 0.5045], ["Ga", 0.0945, 0.114, 0.9792], ["Ga", 0.8697, 0.1795, 0.5829], ["O", 0.4506, 0.3929, 0.5872], ["Ga", 0.1377, 0.8234, 0.1849], ["Ga", 0.6904, 0.7185, 0.6318], ["O", 0.6014, 0.9517, 0.1137], ["O", 0.8104, 0.6975, 0.2763], ["Ga", 0.2567, 0.0539, 0.7275], ["Ga", 0.9583, 0.4955, 0.8551], ["Ga", 0.4036, 0.1925, 0.0757], ["O", 0.9322, 0.8868, 0.3483], ["O", 0.8519, 0.8029, 0.95], ["Ga", 0.0034, 0.6163, 0.0642], ["O", 0.1812, 0.6179, 0.4708], ["Ga", 0.6014, 0.5496, 0.0422], ["O", 0.2782, 0.5001, 0.2929], ["Ga", 0.9864, 0.8741, 0.9759], ["O", 0.7894, 0.8134, 0.5424], ["O", 0.4835, 0.2399, 0.9128], ["N", 0.9005, 0.318, 0.5103], ["O", 0.5768, 0.8265, 0.307], ["Si", 0.3214, 0.5425, 0.7953], ["O", 0.2203, 0.9541, 0.618], ["Ga", 0.0913, 0.2662, 0.7511], ["O", 0.3519, 0.9612, 0.807], ["Ga", 0.3554, 0.6895, 0.0054], ["O", 0.76, 0.9417, 0.26], ["O", 0.1958, 0.3042, 0.6365], ["O", 0.1342, 0.8665, 0.9006], ["Ga", 0.012, 0.0219, 0.3552], ["O", 0.3166, 0.1709, 0.2227], ["Ga", 0.5562, 0.8381, 0.027], ["N", 0.9418, 0.1968, 0.7301], ["Ga", 0.1426, 0.7256, 0.8399], ["Ga", 0.4624, 0.801, 0.5317], ["O", 0.5582, 0.5992, 0.3233], ["O", 0.1467, 0.7021, 0.2857], ["O", 0.4431, 0.9458, 0.4999], ["O", 0.1279, 0.3593, 0.2496], ["N", 0.1351, 0.1241, 0.8192], ["O", 0.6423, 0.3477, 0.3681], ["O", 0.7964, 0.7376, 0.7421], ["N", 0.8972, 0.3205, 0.2214], ["O", 0.6477, 0.8393, 0.8876], ["N", 0.4328, 0.8197, 0.9423], ["O", 0.0258, 0.6357, 0.8948], ["O", 0.0995, 0.8269, 0.492], ["O", 0.4362, 0.5624, 0.0295], ["Si", 0.0315, 0.269, 0.2027], ["Ga", 0.4402, 0.1088, 0.8421], ["N", 0.3234, 0.34, 0.0708], ["Si", 0.1191, 0.8647, 0.6238], ["Ga", 0.8331, 0.2726, 0.8343], ["Ga", 0.3011, 0.3425, 0.2375], ["O", 0.5647, 0.0258, 0.7694], ["O", 0.3893, 0.7159, 0.2742], ["O", 0.4514, 0.5764, 0.7651], ["Si", 0.5401, 0.0397, 0.458], ["Si", 0.5247, 0.7103, 0.2554], ["O", 0.2623, 0.5331, 0.6788], ["O", 0.9695, 0.6584, 0.4344], ["O", 0.3652, 0.171, 0.7244], ["O", 0.1825, 0.0209, 0.06], ["O", 0.2579, 0.7984, 0.08], ["O", 0.658, 0.9898, 0.4938], ["O", 0.9005, 0.5076, 0.018], ["O", 0.5566, 0.2299, 0.1108], ["O", 0.7854, 0.9878, 0.7456], ["Ga", 0.6817, 0.5022, 0.8045], ["Ga", 0.9897, 0.0505, 0.7867], ["O", 0.7178, 0.164, 0.6308], ["N", 0.593, 0.4282, 0.9244], ["Ga", 0.5047, 0.8714, 0.7995], ["N", 0.6728, 0.4563, 0.1568], ["Ga", 0.6299, 0.2727, 0.9656], ["O", 0.5608, 0.049, 0.3169], ["Ga", 0.8967, 0.4288, 0.6217], ["Ga", 0.1419, 0.522, 0.2287], ["Ga", 0.795, 0.9401, 0.4356], ["Ga", 0.43, 0.4052, 0.951], ["N", 0.3123, 0.4079, 0.8488], ["N", 0.8044, 0.5118, 0.3959], ["O", 0.9618, 0.0291, 0.953], ["O", 0.1446, 0.5282, 0.068], ["O", 0.4374, 0.3417, 0.3171], ["Ga", 0.3411, 0.6104, 0.3854], ["N", 0.0528, 0.1419, 0.2619], ["Si", 0.8921, 0.6095, 0.3354], ["O", 0.0814, 0.2554, 0.0609], ["Ga", 0.4892, 0.5502, 0.6115], ["Ga", 0.5759, 0.3341, 0.2243], ["Si", 0.6907, 0.0848, 0.7406]]}, "run_times": ["r²SCAN and HSE06 on the channel's crystal in our DFT code (4 atoms): 11 s on 16 vCPUs (Intel Xeon).", "melt, quench and vibrations of the glass with PET-MAD, 6 runs (125 atoms): 1,916 to 2,799 s each on 4 vCPUs (AMD EPYC).", "r²SCAN relaxation of the glass in our DFT code, 6 runs (125 atoms): 270 to 774 s each on 16 vCPUs (AMD EPYC, Intel Xeon).", "levels of the glass in our DFT code, once with HSE06 and twice with dielectric-dependent PBE0, 6 runs (125 atoms): 382 to 780 s each on 16 vCPUs (AMD EPYC).", "melt and quench of the insulator on the channel with PET-MAD, 10 runs (311 atoms): 1,179 to 1,653 s each on 16 vCPUs (AMD EPYC).", "r²SCAN relaxation of the stack in our DFT code, 10 runs (401 atoms): 376 to 906 s each on 16 vCPUs (AMD EPYC, Intel Xeon)."]}